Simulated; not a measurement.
{"formula": "CaBi2F11", "space_group": "Ibam", "property": "Bader charges", "method": {"name": "r²SCAN, with Bader's analysis of the density", "program": "our DFT code", "known_error": "In our tests on over 100 crystals, our DFT code's and VASP's mean charges of an element differed by 0.01 e in the median, and by about 0.3 e at most, in perchlorates, where our DFT code's match a calculation with all the electrons."}, "notes": ["A Bader charge is not an oxidation state: in a salt it's usually smaller, and in an alloy it also counts how the atoms share the space.", "Our own script averages the atoms' charges, and gives any maximum of the density on a bond between two like atoms of a non-metal or metalloid to those atoms.", "Electrons between the atoms, as in an electride, count as an atom's unless the density has a maximum there.", "The values leave out spin–orbit coupling."], "caution": "The crystal's structure or ground state is in some doubt; see the notes after the results.", "structure": {"cell": {"a": 8.078, "b": 10.159, "c": 10.775}, "sites": [["Ca", "4a", 0, 0, 0.25], ["Bi", "8j", 0.1435, 0.3186, 0], ["F", "4d", 0.5, 0, 0], ["F", "8j", 0.1281, 0.7159, 0], ["F", "16k", 0.1025, 0.184, 0.1403], ["F", "16k", 0.2327, 0.0722, 0.3672]], "relaxed_in": "r²SCAN", "starting_structure": "a calculated one from the Alexandria database"}, "values": {"mean_charges_e": {"Ca": 1.75, "Bi": 2.84, "F": -0.68}, "mean_basin_volumes_Å3": {"Ca": 11.8, "Bi": 12.6, "F": 15.3}}, "ground_state": {"method": "r²SCAN", "program": "our DFT code", "energy_above_hull_meV_per_atom": 60, "magnetic_order": "none"}, "notes_on_the_results": {"notes": ["The basins leave out 7% of the cell, where the density is under 0.001 electrons per bohr³.", "The remaining notes are on the crystal's structure and ground state.", "The ground state's Fermi level lies about 0.9 eV above a gap of about 1.3 eV, with 2 electrons between them for every 28 atoms.", "By the formula's charges, its Bi has a partly filled s shell, so in the real crystal those ions may split into two valences and open a gap. In our tests BaBiO₃, SrBiO₃ and BiO₂ were metals with one Bi site, but had gaps in lower forms with two."]}, "run_times": {"this_property": ["Our DFT code, r²SCAN single point with Bader charges (28 atoms, 6×6×6 k-mesh): 23 s on 16 vCPUs (AMD EPYC)."]}}